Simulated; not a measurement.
{"formula": "Nb2PdPt6", "space_group": "C2/m", "property": "orbital make-up of the electronic states", "method": {"name": "r²SCAN, with Löwdin's projections of the states", "program": "our DFT code", "known_error": "In our tests on 61 crystals, our DFT code and VASP agreed within 0.05 eV on a centre and 1 point on a share nine times in ten, but another choice of orbitals often changes a share by 10 to 60% of itself, and typically moves a centre by 0.1 eV, or by 0.3 for an early metal's d and 0.7 for a metal's p."}, "notes": ["Our DFT code projects the states on free atoms' orbitals, made orthogonal by Löwdin's method, and our own script averages over energy, so counts and shares are approximate.", "A shell's centre is the mean energy of the middle 80% of its filled states, over all its element's atoms, and its marks are the means around their 10% and 90% points. Its count includes its share of the bonds, so a formally empty shell has one too.", "Energies are from the Fermi level, and states are counted down to −12 eV, or −17 for Nb 4d. A shell may have gaps between its marks, so its centre is a mean and needn't be a level. Weight in a distant band can pull a mark far out, and the centre too.", "Densities of states are of both spins, and are converged to about 5%, except beside narrow peaks and in dips. Those at the Fermi level are averaged over about 0.1 eV, so beside a steep edge they take in its tail.", "The rest of the states lies in shells that aren't named, such as most elements' outer s, or in no orbital, as between the atoms. Most metals' empty p shells aren't projected on, so their neighbours' counts and shares take in part of that weight.", "These states are calculated without spin–orbit coupling, which would split Pt 5d."], "values": {"filled_shells": {"Nb 4d": {"electrons_per_atom": 4.1, "centre_eV": -3.55, "lower_mark_eV": -6.3, "upper_mark_eV": -0.7}, "Pd 4d": {"electrons_per_atom": 9.2, "centre_eV": -3.76, "lower_mark_eV": -6.0, "upper_mark_eV": -1.4}, "Pt 5d": {"electrons_per_atom": 8.9, "centre_eV": -3.73, "lower_mark_eV": -6.1, "upper_mark_eV": -1.3}}, "states_at_the_fermi_level_per_eV_per_atom": 0.51, "mean_states_per_eV_per_atom_in_ranges_from_the_fermi_level": {"−1.5 to 0 eV": 0.74, "−0.3 to 0 eV": 0.56, "0 to 0.3 eV": 0.46, "0 to 1.5 eV": 0.68}, "shares_at_the_fermi_level_percent": {"Pt 5d": 49, "Nb 4d": 29, "Pd 4d": 8, "the rest": 14}, "states_at_the_fermi_level_per_eV_per_atom_of_its_element": {"Nb 4d": 0.66, "Pd 4d": 0.36, "Pt 5d": 0.38}}, "structure": {"cell": {"a": 12.003, "b": 3.904, "c": 6.325, "beta": 108.53}, "sites": [["Nb", "4i", 0.4396, 0, 0.6734], ["Pd", "2a", 0, 0, 0], ["Pt", "4i", 0.1023, 0, 0.6638], ["Pt", "4i", 0.22, 0, 0.3366], ["Pt", "4i", 0.3354, 0, 0.9953]], "relaxed_in": "r²SCAN", "starting_structure": "a calculated one from the Alexandria database"}, "ground_state": {"method": "r²SCAN", "program": "our DFT code", "energy_above_hull_meV_per_atom": 68, "magnetic_order": "none"}, "notes_on_the_results": {"notes": ["Within 1.5 eV of the Fermi level the density of states, per eV and atom and averaged over about 0.1 eV, is highest (1.10) at the lower end of that range. Within 1.5 eV of the Fermi level it is lowest (0.45) at +0.15 eV."]}, "run_times": {"this_property": ["Our DFT code, r²SCAN single point with density of states (9 atoms, 600 k-points, 3,564-point k-mesh for the density of states): 43 s on 16 vCPUs (AMD EPYC)."]}}